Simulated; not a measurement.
{"formula": "C6H15SSb", "space_group": "P31c", "property": "band gap", "method": {"name": "HSE06, without phonons or spin–orbit coupling, but for the values that name the coupling", "program": "dft", "known_error": "In our tests on crystals of molecules or rare-gas atoms, HSE06's gap was 2 to 4.6 eV narrower than our G₀W₀'s and 3.8 narrower than one measured band gap, though 0.3 above one edge of absorption."}, "notes": ["HSE06's band edges were sought on its k-mesh, at points where the ground state's bands lie at or near their edges, and where its own levels pointed to a narrower gap. So a place that symmetry doesn't fix is usually taken from those bands, and is only rough.", "The change that spin–orbit coupling makes to the gap is from HSE06 made self-consistent with it.", "Coordinates of k are in the reciprocal axes of the conventional cell."], "values": {"band_gap_eV": 4.92, "gap_type": "indirect", "valence_top_at": "near k = (0.33, 0.27, 0.14)", "conduction_bottom_at": "Γ", "least_direct_gap_eV": 4.98, "least_direct_gap_at": "Γ", "band_gap_with_spin_orbit_eV": 4.92, "least_direct_gap_with_spin_orbit_eV": 4.96}, "structure": {"cell": {"a": 9.147, "c": 6.18}, "sites": [["C", "6c", 0.1257, 0.2844, 0], ["C", "6c", 0.1502, 0.7252, 0.1199], ["Sb", "2b", "1/3", "2/3", -0.0043], ["H", "6c", 0.0111, 0.2924, 0.0208], ["H", "6c", 0.0271, 0.6103, 0.1032], ["H", "6c", 0.0618, 0.9002, 0.0607], ["H", "6c", 0.1377, 0.8487, 0.827], ["H", "6c", 0.1787, 0.7496, 0.2922], ["S", "2b", "1/3", "2/3", 0.6259]], "relaxed_in": "r²SCAN+rVV10", "starting_structure": "a measured one from the Crystallography Open Database"}, "ground_state": {"method": "r²SCAN+rVV10", "program": "dft", "energy_above_hull_meV_per_atom": 109, "band_gap_eV": 4.07, "band_gap_with_spin_orbit_eV": 4.07, "magnetic_order": "none"}, "run_times": {"this_property": ["HSE06 single point with band energies, 2 runs (46 atoms, 12 k-points): 17 s (bands at 1 k-point) and 29 s (bands at 3 k-points) on 16 vCPUs (AMD EPYC).", "HSE06+SOC single point with band energies (46 atoms, 12 k-points, bands at 1 k-point): 72 s on 32 vCPUs (AMD EPYC).", "Together these used 51 vCPU-minutes."]}}